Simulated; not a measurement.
{"material": "amorphous Ta₀.₆Si₀.₄O₂.₃ on Si", "family": "amorphous insulators on silicon, germanium and other cubic channels", "design": {"channel": "Si", "host": "Ta", "guest": "Si", "share": 0.4, "nitrogen": 0}, "what": "one periodic stack of amorphous Ta₀.₆Si₀.₄O₂.₃ and Si(001), with two interfaces", "formula": "Ta20O92Si101", "method": "A stack is periodic, with two abrupt interfaces on Si(001), and has no native oxide, interlayer, hydrogen or fixed charge. The insulator has just enough extra anions to take the electrons of the faces' cut bonds. The insulator was melted and quenched between the faces by the learned potential PET-MAD, with every mass set to 25 u, under restraints that keep the channel whole, its back bonds free of anions, the anions apart and the film unpolarised. Then r²SCAN relaxed it for up to about eight steps at one k-point, with the channel's inner planes held, and lined up the two sides by the potentials at their atoms. The insulator's edges are medians over 6 cells of the glass alone, which PET-MAD quenched and r²SCAN relaxed. They are from PBE0 with 1/ε∞ of exact exchange, in one snapshot of PET-MAD's zero-point and 300 K vibrations. The channel's edges are HSE06's at r²SCAN's lattice, with the valence edge raised as spin–orbit coupling raises r²SCAN's. The code is our DFT code, but for the channel's lattice and spin–orbit shift and the glass's ε∞, which are VASP's.", "check_against_measurements": {"summary": "This method failed its check, against internal photoemission from one group on 12 channels and photoemission from seven groups on silicon. Between channels, a change in the insulator's conduction edge over the channel's valence edge was 0.68 eV off (root mean square), where 0.5 was allowed and predicting no change gives 0.70. A change of insulator was 0.69 eV off for electrons, against 0.64, and 0.87 for holes, against 0.92. Without silica, both were about twice as far off as predicting no change. Against internal photoemission, the conduction edges of insulators other than silica lay 0.5 eV too low on silicon, on average, and 0.5 eV too high on germanium. Barriers for holes were 0.7 eV too high on average, and Al₂O₃'s and HfO₂'s on silicon 0.9 to 2.3 eV too high. Nine of the alloy channels weren't compared, SiGe among them. The channel's gap, which the barrier for electrons subtracts, is unchecked, as are the density, the permittivity and the bonds.", "properties": {}}, "caveats": ["The potential feels no long-range field, and it sets where the ions near the interface end up, and so the interface's dipole. Melting eight pairs again in r²SCAN moved their mean barriers by up to 0.7 eV, and the standard errors leave that out.", "A stack has a gap if r²SCAN gives it over 0.3 eV at its one k-point. The others are averaged in, and the mean is unsound if they are the majority.", "By our own rule, a cell is partly crystallised if its cations' strongest Bragg peak is over half a perfect crystal's. Glassy ones have 0.15 to 0.4 of it, and some lie between.", "The hybrid's gaps of these glasses can miss those of real films by about 2 eV either way. Silica's is 9.9 eV against a measured 8.9 (Afanas'ev and Stesmans, 2000)."], "against_photoemission": "This very pair wasn't compared. In the check's Ta₂O₅ on Si, the barrier for holes is 0.53 eV above one group's measured value. This design may miss by another amount.", "this_stack": {"electron_barrier_ev": 1.117, "hole_barrier_ev": 4.146, "r2scan_gap_at_one_k_point_ev": 0.906}, "mean_of_all_stacks": {"electron_barrier_ev": 0.923, "hole_barrier_ev": 4.34, "percent_with_a_gap": 60.0}, "partly_crystallised": false, "strongest_bragg_peak_of_the_cations": 0.388, "mean_atom_of_the_channel_faces": {"bonds_to_insulator_anions": 2.062, "bonds_to_insulator_cations": 0.0, "bonds_along_the_face": 0.0, "share_with_under_four_bonds": 0.0}, "largest_force_left_ev_angstrom": 0.099, "quench_ps": 13.8, "structure_from_learned_potential": {"lattice_angstrom": [[10.88, 0.0, 0.0], [0.0, 10.88, 0.0], [0.0, 0.0, 32.053]], "sites_fractional": [["Si", 0.979, 0.005, 0.4299], ["Si", 0.2053, 0.2106, 0.4236], ["Si", 0.981, 0.494, 0.4277], ["Si", 0.2713, 0.7841, 0.4241], ["Si", 0.4713, 0.9941, 0.4173], ["Si", 0.7777, 0.2863, 0.4238], ["Si", 0.498, 0.4696, 0.4297], ["Si", 0.7659, 0.7897, 0.4236], ["Si", 0.1203, 0.3785, 0.3856], ["Si", 0.3601, 0.1318, 0.3777], ["Si", 0.1137, 0.8792, 0.3848], ["Si", 0.3738, 0.6173, 0.3883], ["Si", 0.63, 0.3798, 0.3808], ["Si", 0.8709, 0.1294, 0.3829], ["Si", 0.6243, 0.8859, 0.3802], ["Si", 0.8711, 0.6335, 0.3847], ["Si", 0.9998, 0.2518, 0.3405], ["Si", 0.242, 0.995, 0.3387], ["Si", 0.0008, 0.7492, 0.3407], ["Si", 0.2496, 0.4997, 0.3422], ["Si", 0.5011, 0.2518, 0.3397], ["Si", 0.7503, 0.0065, 0.3387], ["Si", 0.4985, 0.7454, 0.342], ["Si", 0.7526, 0.5065, 0.3396], ["Si", 0.125, 0.125, 0.297], ["Si", 0.375, 0.375, 0.297], ["Si", 0.125, 0.625, 0.297], ["Si", 0.375, 0.875, 0.297], ["Si", 0.625, 0.125, 0.297], ["Si", 0.875, 0.375, 0.297], ["Si", 0.625, 0.625, 0.297], ["Si", 0.875, 0.875, 0.297], ["Si", 0.0, 0.0, 0.2546], ["Si", 0.25, 0.25, 0.2546], ["Si", 0.0, 0.5, 0.2546], ["Si", 0.25, 0.75, 0.2546], ["Si", 0.5, 0.0, 0.2546], ["Si", 0.75, 0.25, 0.2546], ["Si", 0.5, 0.5, 0.2546], ["Si", 0.75, 0.75, 0.2546], ["Si", 0.125, 0.375, 0.2121], ["Si", 0.375, 0.125, 0.2121], ["Si", 0.125, 0.875, 0.2121], ["Si", 0.375, 0.625, 0.2121], ["Si", 0.625, 0.375, 0.2121], ["Si", 0.875, 0.125, 0.2121], ["Si", 0.625, 0.875, 0.2121], ["Si", 0.875, 0.625, 0.2121], ["Si", 0.0, 0.25, 0.1697], ["Si", 0.25, 0.0, 0.1697], ["Si", 0.0, 0.75, 0.1697], ["Si", 0.25, 0.5, 0.1697], ["Si", 0.5, 0.25, 0.1697], ["Si", 0.75, 0.0, 0.1697], ["Si", 0.5, 0.75, 0.1697], ["Si", 0.75, 0.5, 0.1697], ["Si", 0.125, 0.125, 0.1273], ["Si", 0.375, 0.375, 0.1273], ["Si", 0.125, 0.625, 0.1273], ["Si", 0.375, 0.875, 0.1273], ["Si", 0.625, 0.125, 0.1273], ["Si", 0.875, 0.375, 0.1273], ["Si", 0.625, 0.625, 0.1273], ["Si", 0.875, 0.875, 0.1273], ["Si", 0.9992, 0.0005, 0.0879], ["Si", 0.2488, 0.2523, 0.0867], ["Si", 0.0014, 0.4982, 0.0847], ["Si", 0.256, 0.742, 0.0835], ["Si", 0.5031, 0.9964, 0.0841], ["Si", 0.7495, 0.2494, 0.0841], ["Si", 0.4958, 0.4983, 0.0826], ["Si", 0.7466, 0.7521, 0.0873], ["Si", 0.1223, 0.3675, 0.0423], ["Si", 0.3745, 0.1278, 0.0465], ["Si", 0.1245, 0.8746, 0.0484], ["Si", 0.3655, 0.6118, 0.0352], ["Si", 0.6214, 0.3682, 0.0409], ["Si", 0.8767, 0.1194, 0.0444], ["Si", 0.6243, 0.8648, 0.0412], ["Si", 0.8703, 0.627, 0.0472], ["Si", 0.0257, 0.2142, 0.0023], ["Si", 0.2315, 0.016, 0.0091], ["Si", 0.9796, 0.7725, 0.0089], ["Si", 0.251, 0.4538, 0.991], ["Si", 0.4728, 0.2603, 0.9995], ["Si", 0.773, 0.9768, 0.0033], ["Si", 0.5267, 0.7112, 0.9986], ["Si", 0.7376, 0.5145, 0.0045], ["O", 0.865, 0.6245, 0.7277], ["O", 0.8788, 0.3884, 0.4402], ["O", 0.131, 0.1764, 0.8858], ["O", 0.5526, 0.2229, 0.8733], ["O", 0.7114, 0.7596, 0.5405], ["Ta", 0.5934, 0.6686, 0.5079], ["O", 0.3101, 0.0409, 0.907], ["O", 0.5276, 0.6851, 0.7859], ["O", 0.3911, 0.9037, 0.7649], ["O", 0.7522, 0.0893, 0.5258], ["Ta", 0.6926, 0.8779, 0.8724], ["Ta", 0.4208, 0.2058, 0.4891], ["O", 0.0817, 0.1848, 0.7739], ["O", 0.6917, 0.5054, 0.7821], ["Ta", 0.6015, 0.5794, 0.8302], ["O", 0.94, 0.984, 0.7475], ["O", 0.3442, 0.1221, 0.539], ["Si", 0.2769, 0.739, 0.5187], ["Ta", 0.6414, 0.1342, 0.9177], ["O", 0.9073, 0.9137, 0.5428], ["O", 0.4278, 0.7161, 0.5183], ["O", 0.634, 0.6106, 0.9869], ["O", 0.9053, 0.6238, 0.9034], ["O", 0.2947, 0.7989, 0.8911], ["O", 0.6207, 0.2895, 0.611], ["O", 0.2638, 0.8583, 0.5501], ["O", 0.2972, 0.3569, 0.7964], ["Si", 0.0568, 0.6448, 0.8046], ["O", 0.1271, 0.5444, 0.7768], ["Ta", 0.0223, 0.1334, 0.6363], ["O", 0.3562, 0.1326, 0.738], ["O", 0.5591, 0.5416, 0.4692], ["O", 0.1769, 0.052, 0.6114], ["O", 0.4617, 0.3742, 0.6992], ["O", 0.9781, 0.2708, 0.9572], ["Ta", 0.6905, 0.4396, 0.5895], ["O", 0.2525, 0.2246, 0.4725], ["O", 0.1823, 0.961, 0.8426], ["O", 0.5068, 0.2873, 0.7846], ["O", 0.7196, 0.0532, 0.965], ["O", 0.7737, 0.3249, 0.545], ["O", 0.5702, 0.1548, 0.6768], ["Ta", 0.4343, 0.2938, 0.8397], ["O", 0.0157, 0.7111, 0.965], ["O", 0.1062, 0.1026, 0.4248], ["Si", 0.236, 0.0825, 0.866], ["Si", 0.3199, 0.9873, 0.731], ["O", 0.0301, 0.4446, 0.5423], ["O", 0.9384, 0.5715, 0.8251], ["O", 0.4466, 0.3447, 0.4536], ["O", 0.5939, 0.9284, 0.8212], ["O", 0.059, 0.8647, 0.902], ["Ta", 0.5578, 0.8489, 0.7722], ["O", 0.3842, 0.881, 0.4327], ["O", 0.1737, 0.9796, 0.7367], ["O", 0.8548, 0.4618, 0.6016], ["O", 0.6138, 0.542, 0.5501], ["Ta", 0.373, 0.2989, 0.7445], ["O", 0.8501, 0.7719, 0.605], ["O", 0.1851, 0.6307, 0.5348], ["O", 0.2266, 0.7624, 0.4724], ["O", 0.5444, 0.9639, 0.9083], ["Si", 0.049, 0.5778, 0.5205], ["O", 0.3722, 0.9583, 0.6849], ["O", 0.711, 0.2454, 0.4668], ["O", 0.5537, 0.2456, 0.5267], ["Ta", 0.15, 0.347, 0.8941], ["O", 0.6873, 0.9342, 0.6375], ["Si", 0.8538, 0.7795, 0.5544], ["Ta", 0.6047, 0.3344, 0.6689], ["O", 0.9677, 0.1581, 0.5516], ["O", 0.5904, 0.917, 0.716], ["O", 0.4758, 0.7637, 0.9548], ["O", 0.7403, 0.8103, 0.7699], ["O", 0.1762, 0.4468, 0.9462], ["O", 0.4807, 0.4733, 0.8451], ["O", 0.6036, 0.7177, 0.8649], ["Ta", 0.5413, 0.991, 0.6653], ["O", 0.9422, 0.6732, 0.5353], ["O", 0.8511, 0.8248, 0.8609], ["O", 0.314, 0.3455, 0.8847], ["O", 0.7397, 0.3623, 0.704], ["O", 0.9412, 0.3843, 0.7646], ["O", 0.5173, 0.1894, 0.9584], ["Ta", 0.1191, 0.3653, 0.7784], ["O", 0.7348, 0.5016, 0.8616], ["O", 0.873, 0.8838, 0.4377], ["O", 0.0951, 0.2824, 0.6083], ["O", 0.0381, 0.5556, 0.4703], ["Si", 0.0581, 0.0749, 0.7406], ["O", 0.4471, 0.9866, 0.6102], ["Ta", 0.8839, 0.8156, 0.7416], ["O", 0.3709, 0.3642, 0.9864], ["Si", 0.1638, 0.8323, 0.8679], ["O", 0.0456, 0.1397, 0.6939], ["O", 0.1072, 0.3912, 0.8403], ["O", 0.9322, 0.9859, 0.6306], ["Si", 0.6988, 0.2249, 0.5163], ["O", 0.6778, 0.7441, 0.4623], ["O", 0.8238, 0.4596, 0.9671], ["Si", 0.8781, 0.5237, 0.868], ["Ta", 0.9112, 0.7853, 0.9203], ["O", 0.9599, 0.0533, 0.479], ["O", 0.0122, 0.7568, 0.7755], ["O", 0.8883, 0.8832, 0.9875], ["Si", 0.8983, 0.0512, 0.524], ["O", 0.1324, 0.1144, 0.9886], ["O", 0.6276, 0.4943, 0.6426], ["O", 0.2112, 0.3506, 0.7271], ["O", 0.4917, 0.0734, 0.462], ["Si", 0.8285, 0.8814, 0.6383], ["Ta", 0.3921, 0.8957, 0.9267], ["Ta", 0.3064, 0.0049, 0.5783], ["O", 0.313, 0.9305, 0.978], ["Si", 0.8659, 0.3496, 0.9369], ["O", 0.3311, 0.1501, 0.8353], ["Ta", 0.8118, 0.474, 0.7437], ["Ta", 0.9555, 0.3227, 0.5771], ["O", 0.7492, 0.2706, 0.925], ["O", 0.8554, 0.8278, 0.6841], ["O", 0.9362, 0.4013, 0.8941], ["O", 0.1344, 0.7096, 0.8416], ["O", 0.8822, 0.2277, 0.6261], ["O", 0.743, 0.8243, 0.9288], ["O", 0.743, 0.047, 0.8795]]}, "structure_after_r2scan": {"lattice_angstrom": [[10.88, 0.0, 0.0], [0.0, 10.88, 0.0], [0.0, 0.0, 32.053]], "sites_fractional": [["Si", 0.9878, 0.0029, 0.4264], ["Si", 0.2115, 0.212, 0.4218], ["Si", 0.9842, 0.4909, 0.4245], ["Si", 0.2773, 0.7827, 0.4223], ["Si", 0.475, 0.9938, 0.4145], ["Si", 0.7832, 0.284, 0.4207], ["Si", 0.5085, 0.4698, 0.4265], ["Si", 0.7694, 0.7935, 0.4214], ["Si", 0.1248, 0.3782, 0.3841], ["Si", 0.3637, 0.1317, 0.3762], ["Si", 0.1194, 0.8758, 0.3838], ["Si", 0.3787, 0.6162, 0.3881], ["Si", 0.6342, 0.3764, 0.3785], ["Si", 0.8761, 0.1286, 0.3815], ["Si", 0.6277, 0.8874, 0.3783], ["Si", 0.871, 0.6323, 0.3843], ["Si", 0.0021, 0.2526, 0.3395], ["Si", 0.2431, 0.9951, 0.3379], ["Si", 0.001, 0.7488, 0.3402], ["Si", 0.2524, 0.5009, 0.3414], ["Si", 0.5022, 0.2516, 0.3384], ["Si", 0.7533, 0.0085, 0.3375], ["Si", 0.5003, 0.7464, 0.3413], ["Si", 0.7545, 0.5072, 0.3386], ["Si", 0.125, 0.125, 0.297], ["Si", 0.375, 0.375, 0.297], ["Si", 0.125, 0.625, 0.297], ["Si", 0.375, 0.875, 0.297], ["Si", 0.625, 0.125, 0.297], ["Si", 0.875, 0.375, 0.297], ["Si", 0.625, 0.625, 0.297], ["Si", 0.875, 0.875, 0.297], ["Si", 0.0, 0.0, 0.2546], ["Si", 0.25, 0.25, 0.2546], ["Si", 0.0, 0.5, 0.2546], ["Si", 0.25, 0.75, 0.2546], ["Si", 0.5, 0.0, 0.2546], ["Si", 0.75, 0.25, 0.2546], ["Si", 0.5, 0.5, 0.2546], ["Si", 0.75, 0.75, 0.2546], ["Si", 0.125, 0.375, 0.2121], ["Si", 0.375, 0.125, 0.2121], ["Si", 0.125, 0.875, 0.2121], ["Si", 0.375, 0.625, 0.2121], ["Si", 0.625, 0.375, 0.2121], ["Si", 0.875, 0.125, 0.2121], ["Si", 0.625, 0.875, 0.2121], ["Si", 0.875, 0.625, 0.2121], ["Si", 0.0, 0.25, 0.1697], ["Si", 0.25, 0.0, 0.1697], ["Si", 0.0, 0.75, 0.1697], ["Si", 0.25, 0.5, 0.1697], ["Si", 0.5, 0.25, 0.1697], ["Si", 0.75, 0.0, 0.1697], ["Si", 0.5, 0.75, 0.1697], ["Si", 0.75, 0.5, 0.1697], ["Si", 0.125, 0.125, 0.1273], ["Si", 0.375, 0.375, 0.1273], ["Si", 0.125, 0.625, 0.1273], ["Si", 0.375, 0.875, 0.1273], ["Si", 0.625, 0.125, 0.1273], ["Si", 0.875, 0.375, 0.1273], ["Si", 0.625, 0.625, 0.1273], ["Si", 0.875, 0.875, 0.1273], ["Si", 0.0013, 0.999, 0.0875], ["Si", 0.2503, 0.2515, 0.0864], ["Si", 0.0027, 0.4976, 0.0845], ["Si", 0.2575, 0.7412, 0.0833], ["Si", 0.5043, 0.9961, 0.0839], ["Si", 0.7508, 0.2489, 0.084], ["Si", 0.4972, 0.4978, 0.0824], ["Si", 0.7477, 0.7525, 0.0866], ["Si", 0.1256, 0.3691, 0.0414], ["Si", 0.3779, 0.1286, 0.0456], ["Si", 0.1291, 0.8752, 0.0474], ["Si", 0.37, 0.6132, 0.0342], ["Si", 0.6249, 0.37, 0.0404], ["Si", 0.8802, 0.1206, 0.0439], ["Si", 0.6283, 0.8687, 0.0396], ["Si", 0.8737, 0.6279, 0.0465], ["Si", 0.0301, 0.2151, 0.0019], ["Si", 0.2347, 0.0184, 0.008], ["Si", 0.9849, 0.772, 0.0082], ["Si", 0.2582, 0.4532, 0.9908], ["Si", 0.478, 0.2616, 0.9991], ["Si", 0.7796, 0.9796, 0.0016], ["Si", 0.5327, 0.7137, 0.9981], ["Si", 0.7404, 0.5173, 0.0039], ["O", 0.8824, 0.6315, 0.7232], ["O", 0.8835, 0.3853, 0.4385], ["O", 0.1459, 0.1834, 0.8858], ["O", 0.5553, 0.2292, 0.8726], ["O", 0.7321, 0.7334, 0.5386], ["Ta", 0.6055, 0.6623, 0.5037], ["O", 0.3319, 0.0515, 0.9037], ["O", 0.5436, 0.6904, 0.7816], ["O", 0.4082, 0.913, 0.7611], ["O", 0.7595, 0.0792, 0.5224], ["Ta", 0.7087, 0.8899, 0.8696], ["Ta", 0.4277, 0.2059, 0.4862], ["O", 0.0955, 0.1926, 0.7694], ["O", 0.7082, 0.5135, 0.7771], ["Ta", 0.6192, 0.5842, 0.8264], ["O", 0.9575, 0.9902, 0.744], ["O", 0.3557, 0.113, 0.5355], ["Si", 0.2891, 0.7321, 0.5157], ["Ta", 0.6513, 0.141, 0.9164], ["O", 0.9159, 0.9036, 0.5381], ["O", 0.4382, 0.7052, 0.513], ["O", 0.6386, 0.6128, 0.9847], ["O", 0.8997, 0.6347, 0.9025], ["O", 0.3112, 0.8088, 0.889], ["O", 0.6371, 0.2839, 0.6077], ["O", 0.2809, 0.8474, 0.5488], ["O", 0.3113, 0.3707, 0.7934], ["Si", 0.0736, 0.6527, 0.8035], ["O", 0.1423, 0.5514, 0.7757], ["Ta", 0.0404, 0.1327, 0.6318], ["O", 0.3705, 0.1434, 0.7343], ["O", 0.59, 0.5418, 0.4622], ["O", 0.1945, 0.0484, 0.6084], ["O", 0.4792, 0.3791, 0.6956], ["O", 0.9822, 0.2722, 0.9565], ["Ta", 0.7014, 0.4327, 0.5833], ["O", 0.2597, 0.2282, 0.4707], ["O", 0.1931, 0.9705, 0.8419], ["O", 0.5183, 0.2937, 0.7826], ["O", 0.7366, 0.0582, 0.9617], ["O", 0.7853, 0.3139, 0.5405], ["O", 0.59, 0.1557, 0.6738], ["Ta", 0.4439, 0.3041, 0.8377], ["O", 0.0238, 0.7131, 0.9638], ["O", 0.1144, 0.1029, 0.4229], ["Si", 0.2504, 0.0916, 0.8646], ["Si", 0.3374, 0.9976, 0.7275], ["O", 0.0445, 0.4335, 0.5359], ["O", 0.9592, 0.5812, 0.8264], ["O", 0.4559, 0.3504, 0.4532], ["O", 0.6084, 0.9334, 0.8176], ["O", 0.0733, 0.8652, 0.9011], ["Ta", 0.573, 0.8538, 0.7687], ["O", 0.3885, 0.8816, 0.4308], ["O", 0.1912, 0.9869, 0.7332], ["O", 0.867, 0.4575, 0.5938], ["O", 0.6165, 0.5258, 0.544], ["Ta", 0.388, 0.3096, 0.7414], ["O", 0.8686, 0.769, 0.6027], ["O", 0.2039, 0.6166, 0.5302], ["O", 0.2318, 0.7644, 0.4709], ["O", 0.5588, 0.9706, 0.9065], ["Si", 0.0659, 0.5693, 0.5162], ["O", 0.3896, 0.9689, 0.6814], ["O", 0.7175, 0.2364, 0.4633], ["O", 0.5629, 0.2393, 0.5243], ["Ta", 0.1594, 0.3536, 0.8929], ["O", 0.7071, 0.936, 0.6333], ["Si", 0.8713, 0.7681, 0.5521], ["Ta", 0.621, 0.3366, 0.6648], ["O", 0.9763, 0.1482, 0.5483], ["O", 0.606, 0.9135, 0.7111], ["O", 0.4848, 0.7709, 0.9542], ["O", 0.7575, 0.8192, 0.7664], ["O", 0.184, 0.4491, 0.9453], ["O", 0.4955, 0.482, 0.8418], ["O", 0.6278, 0.7225, 0.8598], ["Ta", 0.5597, 0.993, 0.6611], ["O", 0.966, 0.6664, 0.5342], ["O", 0.8682, 0.8405, 0.8593], ["O", 0.3219, 0.3606, 0.8812], ["O", 0.7585, 0.3697, 0.6983], ["O", 0.9567, 0.3951, 0.7611], ["O", 0.5298, 0.1919, 0.9581], ["Ta", 0.1332, 0.3723, 0.7765], ["O", 0.7511, 0.5003, 0.8562], ["O", 0.8811, 0.8823, 0.4343], ["O", 0.1107, 0.2772, 0.6014], ["O", 0.0475, 0.5543, 0.4661], ["Si", 0.0746, 0.081, 0.7366], ["O", 0.4664, 0.9819, 0.6066], ["Ta", 0.9015, 0.8214, 0.7385], ["O", 0.3748, 0.3607, 0.9831], ["Si", 0.179, 0.8406, 0.8668], ["O", 0.0628, 0.1421, 0.6893], ["O", 0.1142, 0.387, 0.8375], ["O", 0.9492, 0.9866, 0.6248], ["Si", 0.706, 0.2147, 0.5126], ["O", 0.68, 0.7603, 0.4617], ["O", 0.8266, 0.4626, 0.9661], ["Si", 0.8902, 0.5311, 0.8673], ["Ta", 0.9222, 0.7934, 0.9205], ["O", 0.9678, 0.0499, 0.4757], ["O", 0.0265, 0.7615, 0.7735], ["O", 0.8937, 0.8824, 0.9856], ["Si", 0.9057, 0.0421, 0.5203], ["O", 0.1345, 0.1144, 0.9869], ["O", 0.6387, 0.492, 0.6361], ["O", 0.2258, 0.3607, 0.7246], ["O", 0.4996, 0.0754, 0.4586], ["Si", 0.847, 0.8822, 0.6344], ["Ta", 0.4052, 0.9039, 0.9259], ["Ta", 0.3232, 0.9973, 0.5754], ["O", 0.3134, 0.9382, 0.9744], ["Si", 0.8745, 0.3553, 0.9361], ["O", 0.3357, 0.1634, 0.8317], ["Ta", 0.8279, 0.4811, 0.7388], ["Ta", 0.9671, 0.3155, 0.5713], ["O", 0.76, 0.278, 0.9202], ["O", 0.8767, 0.8348, 0.6808], ["O", 0.9499, 0.4126, 0.8945], ["O", 0.1553, 0.72, 0.8387], ["O", 0.8997, 0.229, 0.6227], ["O", 0.7528, 0.8352, 0.9256], ["O", 0.7507, 0.0598, 0.8752]]}, "definitions": "The barrier for holes is the channel's valence edge less the insulator's, and that for electrons is the insulator's conduction edge less the channel's. By our own rule, the glass's valence edge passes over one filled level for every 20 anions, which in oxides usually puts it 0.2 to 0.7 eV under the highest, and with nitrogen can put it further. Its conduction edge passes over up to as many empty levels that are spread over fewer than ten atoms.", "run_times": ["r²SCAN and HSE06 on the channel's crystal in our DFT code (8 atoms): 26 s on 16 vCPUs (Intel Xeon).", "melt, quench and vibrations of the glass with PET-MAD, 6 runs (99 atoms): 1,942 to 2,043 s each on 4 vCPUs (AMD EPYC).", "r²SCAN relaxation of the glass in our DFT code, 6 runs (99 atoms): 217 to 488 s each on 16 vCPUs (AMD EPYC, Intel Xeon).", "levels of the glass in our DFT code, once with HSE06 and twice with dielectric-dependent PBE0, 6 runs (99 atoms): 219 to 528 s each on 16 vCPUs (AMD EPYC, Intel Xeon).", "melt and quench of the insulator on the channel with PET-MAD, 10 runs (213 atoms): 507 to 1,088 s each on 16 vCPUs (AMD EPYC, Intel Xeon).", "r²SCAN relaxation of the stack in our DFT code, 10 runs (213 atoms): 96 to 219 s each on 16 vCPUs (AMD EPYC, Intel Xeon)."]}